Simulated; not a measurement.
{"film": "porous organosilicate glass (SiCOH) with two methyl groups to three Si", "gas": "HCl", "method": "Plane-wave PAW DFT in VASP 6.6.1, at Γ, in fixed periodic cells with one neutral molecule or atom of the gas. The learned potential PET-MAD-S 1.6, with D3, proposed the sites and paths, and chose the optimiser's steps. Any structure here was then relaxed on r²SCAN+rVV10's own forces, with a cutoff of 400 eV and VASP's standard PAW datasets for most non-metals. Those settings also gave the vibrations, and leave multiple bonds such as N₂'s about 1% too long. Energies are single points at those structures, with more accurate datasets and a cutoff of 600 eV, in r²SCAN+rVV10, rev-vdW-DF2, PBE0-D3(BJ) and r²SCAN. The last lacks long-range dispersion, and any of them may prefer another site or path than the first's. Spin is assumed to be absent. Energies have no zero-point or thermal term, unless they say so.", "cells": "The film is modelled by 5 periodic cells, with no surface, which were chosen from 12 for a low energy and a wide gap. Each was built from chosen groups, with no dangling bond, by Wooten, Winer and Weaire's bond switching on our own rough springs, at a chosen 1.12 g/cm³ and around a pore about 1 nm wide, so its chemistry is assumed, and a deposited film has more defects. The learned potential PET-MAD-S 1.6 then relaxed each, with or without a brief anneal, and kept whichever of 50 or more local disturbances lowered it, and r²SCAN+rVV10 relaxed it to zero stress. This case tried 5 of them, with their atoms relaxed again in VASP.", "check_against_measurements": "This case has no verdict of its own. r²SCAN+rVV10's medians, with zero-point energy, were compared with measurements by marks that were set beforehand. Plain, melt-quenched amorphous SiO₂ passes, against silica glass. For He, Ne, H₂, O₂, Ar and N₂ the barriers to diffusion are off by 0.11 eV (14%) on average, and the permeabilities, at 200 to 1,000 °C, by a factor of 5. With Kr too, the permeabilities' activation energies are off by 0.16 eV (19%). Ar's barriers are too high, and O₂'s and N₂'s too low. SiO₂ of ordinary density that was built by bond switching is too open: its permeabilities are about 30 times too high, and their activation energies just miss their mark of 25%. A looser set of four barriers to diffusion, whose real films may differ from these cells, is off by 44%, and misses its mark of 35%. He's in amorphous ZrSiO₄ is within 1%, and water's is too low by under 10% in SiO₂ and by about a quarter in porous SiCOH, but H₂'s in hydrogenated carbon is six times too high. Against membranes that probably have pores or defects, with no mark, the activation energies of He and H₂ in SiC:H are six to eight times too high, and in the most methylated SiCOH, He's is about 20% too high and CO₂'s a third of the measured one. So a deposited film may pass a gas far more easily than these cells do.", "known_errors": "These are of the barrier to permeation in r²SCAN+rVV10, with percentages of the values' mean size. A case's cells scatter by 0.42 eV (37%) on average, as a standard deviation, so a median of five is itself rough. In cells of 22 films, nearly all of light elements, eight k-points or single points in a second code (our DFT code) each moved it by under 0.01 eV (under 1%) on average. Relaxing at the final settings moved it by 0.02 eV (1%), mostly through one cell that fell by a fifth. In the learned potential, eight copies of the cell with one molecule lowered it by 0.04 eV (3%) on average, and by up to 0.12 eV, in the 20 that converged. A harder search from another seed gave the same value, to 0.03 eV, in 24 of 28 cells, a lower one in two, a higher one in one, and no path in one. ", "film_alone": {"atoms_in_a_cell": {"Si": 27, "C": 18, "O": 45, "H": 54}, "density_g_per_cm3": 1.32, "median_gap_at_Γ_eV": {"r²SCAN+rVV10": 6.24, "rev-vdW-DF2": 5.26, "PBE0-D3(BJ)": 7.77, "r²SCAN": 6.38}}, "definitions": "A cell's path is the lowest that was found on which the gas can go on without end, in any one direction, through the periodic film. A window is a narrow place between two voids, and a top is a maximum of the energy along a path. The barrier to permeation is the highest top's energy minus the free gas's, and is negative where the whole path lies below that. The barrier to diffusion is that top's energy minus the cell's lowest site's, for a gas that has come to equilibrium among the sites. The gas has to stay whole, with no new covalent bond, though it may bind to a metal's ion, and H₂O, NH₃, HF and H₂ to any cation. Nothing here includes pinholes, cracks, grain boundaries, pores wider than a cell or transport after a reaction, any of which can carry far more in a real film. The potential searched the windows, dropping any hop in which the gas reacts, and it alone shows that a path joins up. DFT converged those of its tops that could be the highest, and their rivals, and then relaxed to both sides of the highest. A ring is a loop of the film's bonds at that top. The gas is followed in straight lines from the top to the minima on both sides, and may cross the smallest ring well before or after the top, which counts only if that ring is still whole. A larger ring is also named if one was found around the gas at the top. A top's lowest vibration is taken for the one along the path, and is left out. The gas's vibrations are harmonic, with the film held. One whose force constant is negative or under 0.05 eV/Å² is listed as soft, and is raised to that wherever it's used. The film's strain energy is that of its atoms as they stand, with the gas taken away, minus the relaxed film's. Two of the film's atoms count as bonded up to 0.33 Å beyond their covalent radii's sum, but not a metal to a metal, Si or Ge, nor two cations that only share an edge. A bond is listed as broken or made only if their distance also changes by more than 0.5 Å.", "cells_with_a_value": 5, "doubts": ["Some of these results are doubtful; see the notes after them."], "median_barrier_to_permeation_eV": {"r²SCAN+rVV10": -0.22, "rev-vdW-DF2": -0.22, "PBE0-D3(BJ)": -0.24, "r²SCAN": -0.09}, "methods_with_dispersion_agree_on_that": {"on_the_sign": true, "spread_eV": 0.02, "as_a_percent_of_r²SCAN+rVV10's": 9}, "median_barrier_to_diffusion_eV": {"r²SCAN+rVV10": 0.2, "rev-vdW-DF2": 0.21, "PBE0-D3(BJ)": 0.19, "r²SCAN": 0.17}, "r²SCAN+rVV10's_medians_with_the_gas's_zero-point_energy_eV": {"permeation": -0.2, "diffusion": 0.17}, "rough_permeability": {"about": "By transition-state theory at each cell's highest top alone: (kT/h) × (q_top/q_gas) × exp(−E/kT) × L²/(3V) ÷ RT. E is the barrier to permeation with no zero-point energy, L the path's repeat and V the cell's volume. q_top is the partition function of the gas's vibrations there, less the lowest, and q_gas the free ideal gas's in a unit volume, both from the bottoms of their wells. Every method takes r²SCAN+rVV10's vibrations. For a dilute gas, the flux through a film is this times the difference in pressure, divided by the thickness. It leaves out other paths and tops, tunnelling, the film's own motion and any change in the film on heating. It's therefore uncertain by a power of ten at best, and by many where the barrier is high, the film is cold or the cells differ. At 25 °C the median cell's lowest site would be half full at about 1e5 Pa, above which the gas isn't dilute and this may not hold.", "median_log10_of_mol_per_m_s_Pa": {"25 °C": {"r²SCAN+rVV10": -10.3, "rev-vdW-DF2": -10.1, "PBE0-D3(BJ)": -9.8, "r²SCAN": -12.8}, "200 °C": {"r²SCAN+rVV10": -11.3, "rev-vdW-DF2": -11.2, "PBE0-D3(BJ)": -11.1, "r²SCAN": -13.0}, "400 °C": {"r²SCAN+rVV10": -11.8, "rev-vdW-DF2": -11.7, "PBE0-D3(BJ)": -11.7, "r²SCAN": -13.0}}, "r²SCAN+rVV10's_in_each_cell": {"25 °C": [-10.3, -10.2, -10.6, -11.1, -9.9], "200 °C": [-11.3, -11.3, -11.7, -12.1, -11.2], "400 °C": [-11.8, -11.7, -12.1, -12.5, -11.7]}}, "by_cell": {"cell 1": {"search": "The potential tried 74 windows and relaxed 59 hops among 98 sites, in 26,065 force calls. The path repeats after 13.3 Å. DFT was run at 8 of its 12 tops, and at 8 of rival paths.", "highest_top": {"energy_above_the_free_gas_eV": {"r²SCAN+rVV10": -0.22, "rev-vdW-DF2": -0.23, "PBE0-D3(BJ)": -0.26, "r²SCAN": -0.1}, "r²SCAN+rVV10": {"it_is": "the highest of a few structures that were relaxed across the path, as no saddle converged near the proposed one", "zero-point_energy_above_the_free_gas's_eV": 0.02, "gas's_wavenumbers_per_cm": ["soft", 50, "soft", 200, 2890], "gas's_bonds_Å": [1.282], "nearest_contacts_Å": "H···H 2.10, H···H 2.23, H···C 2.57, Cl···H 3.05, Cl···H 3.23, H···H 3.45", "gas's_Bader_charge": 0.0, "from_its_centre_to_the_untouched_film's_nearest_atom_Å": 3.06, "film's_largest_move_Å": "H 0.29", "film's_strain_energy_eV": 0.02, "film's_bonds_changed": "none", "gas's_atoms_from_its_centre_Å": "Cl -0.02 0.01 -0.03; H 0.68 -0.35 0.98", "film's_atoms_within_4_Å_of_that_centre": "H 0.04 -1.23 -2.81; H 0.19 3.24 -0.05; H 1.97 -1.35 2.32; H 1.71 0.36 2.83; C 2.38 -0.51 2.90"}}, "barrier_to_diffusion_eV": {"r²SCAN+rVV10": 0.24, "rev-vdW-DF2": 0.22, "PBE0-D3(BJ)": 0.2, "r²SCAN": 0.17}, "the_step_across_that_top_in_r²SCAN+rVV10": {"gas's_move_Å": 4.3, "film's_largest_move_Å": 0.9, "smallest_ring_found_that_the_gas_passes_through": "our search found none, but can miss a large one", "top_above_the_minima_on_its_two_sides,_at_the_relaxations'_settings_eV": [0.16, 0.18]}}, "cell 2": {"search": "The potential tried 75 windows and relaxed 55 hops among 79 sites, in 19,713 force calls. The path repeats after 13.3 Å. DFT was run at 4 of its 5 tops, and at 8 of rival paths.", "highest_top": {"energy_above_the_free_gas_eV": {"r²SCAN+rVV10": -0.22, "rev-vdW-DF2": -0.22, "PBE0-D3(BJ)": -0.24, "r²SCAN": -0.09}, "r²SCAN+rVV10": {"it_is": "the highest of a few structures that were relaxed across the path, as no saddle converged near the proposed one", "zero-point_energy_above_the_free_gas's_eV": 0.02, "gas's_wavenumbers_per_cm": ["soft", 50, "soft", 160, 2920], "gas's_bonds_Å": [1.28], "nearest_contacts_Å": "H···H 2.36, H···H 2.57, H···H 2.88, H···C 2.89, Cl···H 3.04, Cl···H 3.13", "gas's_Bader_charge": 0.01, "from_its_centre_to_the_untouched_film's_nearest_atom_Å": 3.03, "film's_largest_move_Å": "H 0.14", "film's_strain_energy_eV": 0.01, "film's_bonds_changed": "none", "gas's_atoms_from_its_centre_Å": "Cl 0.01 0.01 0.03; H -0.36 -0.29 -1.16", "film's_atoms_within_4_Å_of_that_centre": "H -0.23 -2.44 1.83; H -1.83 2.54 0.05; H 0.57 0.79 -3.05; H -2.14 -2.36 -0.24; H 2.40 1.67 -1.35; H 1.37 -0.80 -2.97; H 1.70 -0.80 2.98; C 1.09 0.02 -3.63; H 2.03 3.20 -0.53; H -1.46 -2.00 3.03; C -0.97 -2.84 2.53; H -3.60 -1.46 -0.67; H 0.32 -0.31 3.97"}}, "barrier_to_diffusion_eV": {"r²SCAN+rVV10": 0.2, "rev-vdW-DF2": 0.21, "PBE0-D3(BJ)": 0.19, "r²SCAN": 0.17}, "the_step_across_that_top_in_r²SCAN+rVV10": {"gas's_move_Å": 0.4, "film's_largest_move_Å": 0.2, "top_above_the_minima_on_its_two_sides,_at_the_relaxations'_settings_eV": [0.1, 0.09]}}, "cell 3": {"search": "The potential tried 75 windows and relaxed 99 hops among 87 sites, in 36,649 force calls. The path repeats after 12.9 Å. DFT was run at 8 of its 9 tops, and at 8 of rival paths.", "highest_top": {"energy_above_the_free_gas_eV": {"r²SCAN+rVV10": -0.21, "rev-vdW-DF2": -0.17, "PBE0-D3(BJ)": -0.21, "r²SCAN": -0.07}, "r²SCAN+rVV10": {"it_is": "a converged saddle", "zero-point_energy_above_the_free_gas's_eV": 0.03, "gas's_wavenumbers_per_cm": [40, 60, 70, 300, 2890], "gas's_bonds_Å": [1.283], "nearest_contacts_Å": "H···O 2.56, H···H 2.65, H···O 2.77, H···H 2.80, H···Si 2.94, H···O 3.03", "gas's_Bader_charge": 0.0, "from_its_centre_to_the_untouched_film's_nearest_atom_Å": 2.63, "film's_largest_move_Å": "H 0.33", "film's_strain_energy_eV": 0.05, "film's_bonds_changed": "none", "gas's_atoms_from_its_centre_Å": "Cl 0.00 -0.01 -0.03; H 0.13 0.53 1.12", "film's_atoms_within_4_Å_of_that_centre": "H -2.09 -0.69 1.87; H 1.35 2.64 -0.25; H -0.78 1.18 -2.80; H -0.68 -2.60 1.68; H 0.75 2.07 -2.79; O 3.20 0.57 1.43; O 2.21 -1.75 2.22; O -1.57 2.29 2.41; C 0.07 1.50 -3.43; O 0.05 0.72 3.68; C 2.39 2.90 -0.05; C -2.44 -0.39 2.86; H 0.59 0.60 -3.78; C -0.03 -3.45 1.89; Si -1.53 1.07 3.48; H 0.31 -3.85 0.92; Si 2.97 2.19 1.54"}}, "barrier_to_diffusion_eV": {"r²SCAN+rVV10": 0.18, "rev-vdW-DF2": 0.21, "PBE0-D3(BJ)": 0.18, "r²SCAN": 0.15}, "the_step_across_that_top_in_r²SCAN+rVV10": {"gas's_move_Å": 1.5, "film's_largest_move_Å": 0.7, "smallest_ring_found_that_the_gas_passes_through": "our search found none, but can miss a large one", "top_above_the_minima_on_its_two_sides,_at_the_relaxations'_settings_eV": [0.16, 0.15]}}, "cell 4": {"search": "The potential tried 77 windows and relaxed 66 hops among 78 sites, in 28,915 force calls. The path repeats after 12.6 Å. DFT was run at 3 of its 10 tops, and at 10 of rival paths.", "highest_top": {"energy_above_the_free_gas_eV": {"r²SCAN+rVV10": -0.2, "rev-vdW-DF2": -0.17, "PBE0-D3(BJ)": -0.2, "r²SCAN": -0.09}, "r²SCAN+rVV10": {"it_is": "the highest of a few structures that were relaxed across the path, as no saddle converged near the proposed one", "zero-point_energy_above_the_free_gas's_eV": 0.03, "gas's_wavenumbers_per_cm": [30, 70, 190, 240, 2870], "gas's_bonds_Å": [1.283], "nearest_contacts_Å": "H···H 2.12, H···H 2.17, H···C 2.40, H···H 2.53, H···H 2.76, H···H 3.12", "gas's_Bader_charge": -0.02, "from_its_centre_to_the_untouched_film's_nearest_atom_Å": 3.18, "film's_largest_move_Å": "H 0.09", "film's_strain_energy_eV": 0.01, "film's_bonds_changed": "none", "gas's_atoms_from_its_centre_Å": "Cl 0.02 0.03 0.02; H -0.53 -0.96 -0.59", "film's_atoms_within_4_Å_of_that_centre": "H -0.57 -1.92 -2.54; H -0.35 -3.01 -1.14; H -2.43 0.10 -2.27; H -2.52 2.31 -0.53; H -1.06 3.13 -1.10; C -0.94 -2.82 -2.05; H 1.85 -3.15 0.15; H -1.99 -2.67 -1.77; H -3.56 -0.89 -1.32; C -2.04 3.29 -0.63"}}, "barrier_to_diffusion_eV": {"r²SCAN+rVV10": 0.24, "rev-vdW-DF2": 0.27, "PBE0-D3(BJ)": 0.22, "r²SCAN": 0.17}, "the_step_across_that_top_in_r²SCAN+rVV10": {"gas's_move_Å": 3.2, "film's_largest_move_Å": 0.4, "smallest_ring_found_that_the_gas_passes_through": "our search found none, but can miss a large one", "top_above_the_minima_on_its_two_sides,_at_the_relaxations'_settings_eV": [0.02, 0.01]}}, "cell 5": {"search": "The potential tried 75 windows and relaxed 110 hops among 56 sites, in 35,831 force calls. The path repeats after 17.5 Å. DFT was run at 9 of its 15 tops, and at 7 of rival paths.", "highest_top": {"energy_above_the_free_gas_eV": {"r²SCAN+rVV10": -0.25, "rev-vdW-DF2": -0.25, "PBE0-D3(BJ)": -0.26, "r²SCAN": -0.08}, "r²SCAN+rVV10": {"it_is": "a converged saddle", "zero-point_energy_above_the_free_gas's_eV": 0.02, "gas's_wavenumbers_per_cm": [50, 70, 100, 210, 2890], "gas's_bonds_Å": [1.283], "nearest_contacts_Å": "H···H 2.27, H···H 2.72, Cl···H 2.75, H···H 2.83, H···C 2.89, H···O 2.98", "gas's_Bader_charge": 0.01, "from_its_centre_to_the_untouched_film's_nearest_atom_Å": 2.37, "film's_largest_move_Å": "H 0.46", "film's_strain_energy_eV": 0.03, "film's_bonds_changed": "none", "gas's_atoms_from_its_centre_Å": "Cl 0.03 -0.01 -0.01; H -1.18 0.34 0.24", "film's_atoms_within_4_Å_of_that_centre": "H 0.88 0.35 2.59; H -2.38 -1.27 1.30; H 0.98 1.73 -2.28; H -0.91 -2.59 -1.41; H 1.48 -2.01 2.28; O -1.34 -0.16 -3.23; H -2.50 -2.59 0.13; C -3.06 -1.81 0.64; H -3.44 -1.12 -0.11; C 0.75 0.68 3.62; H -3.34 0.91 -1.49; C 0.48 2.05 -3.20; C -0.87 -2.87 -2.46; H 0.18 -2.84 -2.77"}}, "barrier_to_diffusion_eV": {"r²SCAN+rVV10": 0.18, "rev-vdW-DF2": 0.19, "PBE0-D3(BJ)": 0.18, "r²SCAN": 0.21}, "the_step_across_that_top_in_r²SCAN+rVV10": {"gas's_move_Å": 2.4, "film's_largest_move_Å": 0.6, "smallest_ring_found_that_the_gas_passes_through": "our search found none, but can miss a large one", "top_above_the_minima_on_its_two_sides,_at_the_relaxations'_settings_eV": [0.1, 0.13]}}}, "notes_on_the_results": {"doubts": ["The search in cell 1 stopped at its limit, so a lower path is more likely to have been missed there.", "Across cell 2's highest top the gas's centre moves only 0.4 Å, so there it only turns or shifts, and a lower path may avoid that.", "The search in cell 3 stopped at its limit, so a lower path is more likely to have been missed there.", "The search in cell 5 stopped at its limit, so a lower path is more likely to have been missed there."]}, "run_times": ["r²SCAN+rVV10 relaxation and vibrations of the free gas, in VASP (2 atoms): 303 s on 16 vCPUs (Intel Xeon).", "single points in r²SCAN+rVV10, then rev-vdW-DF2, then r²SCAN, then PBE0-D3(BJ), in VASP, 16 runs (2 to 146 atoms): 176 to 2,929 s each on 16 vCPUs (AMD EPYC, Intel Xeon).", "r²SCAN+rVV10 relaxation of the film alone, in VASP, 5 runs (144 atoms): 348 to 709 s each on 16 vCPUs (AMD EPYC, Intel Xeon).", "the search for sites and paths with the learned potential PET-MAD-S 1.6, 5 runs (146 atoms): 3,488 to 8,642 s each on 16 vCPUs (AMD EPYC).", "r²SCAN+rVV10 relaxation of the gas at a site, in VASP, 20 runs (146 atoms): 218 to 743 s each on 16 vCPUs (AMD EPYC, Intel Xeon).", "r²SCAN+rVV10 search for the saddle at a top, in VASP, 73 runs (146 atoms): 523 to 5,205 s each on 16 vCPUs (AMD EPYC, Intel Xeon).", "r²SCAN+rVV10 relaxations from both sides of the highest top, in VASP, 5 runs (146 atoms): 1,405 to 3,339 s each on 16 vCPUs (AMD EPYC, Intel Xeon).", "single points in r²SCAN+rVV10, in VASP, 10 runs (144 atoms): 367 to 645 s each on 16 vCPUs (AMD EPYC, Intel Xeon).", "r²SCAN+rVV10 vibrations of the gas in the held film, in VASP, 10 runs (146 atoms): 691 to 1,604 s each on 16 vCPUs (AMD EPYC, Intel Xeon)."]}